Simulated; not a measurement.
{"formula": "GdCoSi", "space_group": "P4/nmm", "property": "orbital make-up of the electronic states", "method": {"name": "r²SCAN, with Löwdin's projections of the states", "program": "our DFT code", "known_error": "In our tests on 61 crystals, our DFT code and VASP agreed within 0.05 eV on a centre and 1 point on a share nine times in ten, but another choice of orbitals often changes a share by 10 to 60% of itself, and typically moves a centre by 0.1 eV, or by 0.3 for an early metal's d and 0.7 for a metal's p."}, "notes": ["Our DFT code projects the states on free atoms' orbitals, made orthogonal by Löwdin's method, and our own script averages over energy, so counts and shares are approximate.", "A shell's centre is the mean energy of the middle 80% of its filled states, over all its element's atoms, and its marks are the means around their 10% and 90% points. Its count includes its share of the bonds, so a formally empty shell has one too.", "r²SCAN puts Gd's filled 4f states about 3 eV too high, and its empty ones too low.", "Energies are from the Fermi level, and states are counted down to −12 eV, or −17 for Gd 5d and Si 3p. A shell may have gaps between its marks, so its centre is a mean and needn't be a level. Weight in a distant band can pull a mark far out, and the centre too.", "Densities of states are of both spins, and are converged to about 5%, except beside narrow peaks and in dips. Those at the Fermi level are averaged over about 0.1 eV, so beside a steep edge they take in its tail.", "The rest of the states lies in shells that aren't named, such as most elements' outer s, or in no orbital, as between the atoms. Most metals' empty p shells aren't projected on, so their neighbours' counts and shares take in part of that weight.", "The d shell of Gd is wide enough to take in part of the neighbours' states, so its weight in the filled states and at the Fermi level can be too high.", "These states are calculated without spin–orbit coupling, which would split Gd 4f.", "The remaining notes are on the crystal's structure and ground state.", "r²SCAN can choose the wrong magnetic order in a metal."], "values": {"filled_shells": {"Gd 5d": {"electrons_per_atom": 2.3, "centre_eV": -2.18, "lower_mark_eV": -6.7, "upper_mark_eV": -0.3}, "Gd 4f": {"electrons_per_atom": 7.0, "centre_eV": -4.98, "lower_mark_eV": -5.1, "upper_mark_eV": -4.9}, "Co 3d": {"electrons_per_atom": 8.0, "centre_eV": -2.08, "lower_mark_eV": -3.8, "upper_mark_eV": -1.0}, "Si 3p": {"electrons_per_atom": 3.0, "centre_eV": -3.23, "lower_mark_eV": -5.0, "upper_mark_eV": -1.1}}, "states_at_the_fermi_level_per_eV_per_atom": 0.53, "mean_states_per_eV_per_atom_in_ranges_from_the_fermi_level": {"−1.5 to 0 eV": 0.93, "−0.3 to 0 eV": 0.49, "0 to 0.3 eV": 0.63, "0 to 1.5 eV": 0.7}, "shares_at_the_fermi_level_percent": {"Gd 5d": 44, "Co 3d": 31, "Si 3p": 14, "Gd 4f": 2, "the rest": 10}, "states_at_the_fermi_level_per_eV_per_atom_of_its_element": {"Gd 5d": 0.69, "Gd 4f": 0.029, "Co 3d": 0.49, "Si 3p": 0.22}}, "structure": {"origin_choice": 2, "cell": {"a": 3.897, "c": 6.926}, "sites": [["Gd", "2c", 0.25, 0.25, 0.3276], ["Co", "2a", 0.75, 0.25, 0], ["Si", "2c", 0.25, 0.25, 0.8231]], "relaxed_in": "r²SCAN", "starting_structure": "a calculated one from the Materials Project"}, "ground_state": {"method": "r²SCAN", "program": "our DFT code", "energy_above_hull_meV_per_atom": 0, "magnetic_order": "antiferromagnetic"}, "notes_on_the_results": {"notes": ["Within 1.5 eV of the Fermi level the density of states, per eV and atom and averaged over about 0.1 eV, is highest (1.90) at the lower end of that range. Within 1.5 eV of the Fermi level it is lowest (0.45) at +1.05 eV."]}, "run_times": {"this_property": ["Our DFT code, r²SCAN single point with density of states (12 atoms, 243 k-points, 1,445-point k-mesh for the density of states, spin-polarised): 28 s on 16 vCPUs (AMD EPYC)."]}}